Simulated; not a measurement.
{"formula": "Na2[B(OH)4]Cl", "space_group": "P4/nmm", "property": "phonon spectrum", "method": {"name": "harmonic phonons by finite displacements in r²SCAN", "program": "The DFT code for the forces and phonopy 4.13 for the interpolation, with our own scripts for the force constants and sums", "known_error": "In our tests of r²SCAN on insulators without moments, the highest optical frequency at Γ, without any longitudinal shift, was typically 1.3% from the measured one (91 crystals) and the entropy at 298 K 1.2% (62), with nine in ten within about 6 and 4%, but one soft polar mode was 30% too low."}, "notes": ["The force constants are from frozen waves at 7 distinct wavevectors, on a superlattice that is at least 17 Å across.", "The LO–TO splitting is from Born charges and ε∞ found by perturbation theory with r²SCAN.", "The optical frequencies at Γ are without the shift of the longitudinal modes.", "The sums over the modes are given whether or not the crystal survives to each temperature, and leave out anharmonicity and thermal expansion.", "An instability between the calculated wavevectors could be missed, as could a weak one to a uniform strain.", "The Debye temperature is that of a Debye spectrum with the same mean frequency, and can lie far from the usual one, which rests on the sound waves.", "The dispersion's lines are in the reciprocal axes of the conventional cell, and run from Γ up to the wave that doubles the primitive cell. A point with * is interpolated, which is least sure for the lowest branches, and can make a real mode imaginary. At ζ = 0 the longitudinal modes have their shift for that direction.", "The remaining notes are on the crystal's structure and ground state.", "The gap in r²SCAN is typically 20 to 30% too narrow, by our tests."], "structure": {"origin_choice": 2, "cell": {"a": 7.222, "c": 4.799}, "sites": [["Na", "4d", 0, 0, 0], ["H", "8i", 0.25, 0.0195, 0.4348], ["B", "2b", 0.75, 0.25, 0.5], ["O", "8i", 0.25, 0.5871, 0.3125], ["Cl", "2c", 0.25, 0.25, 0.7627]], "relaxed_in": "r²SCAN", "starting_structure": "a measured one from the Crystallography Open Database"}, "values": {"has_imaginary_modes": false, "highest_frequency_cm-1": 3707, "optical_frequencies_at_gamma_cm-1": [119, 119, 125, 126, 141, 145, 146, 146, 147, 147, 152, 157, 161, 184, 184, 187, 187, 195, 195, 205, 205, 217, 218, 224, 224, 224, 243, 332, 372, 410, 434, 439, 496, 496, 506, 517, 517, 528, 559, 628, 628, 669, 688, 688, 740, 746, 795, 860, 873, 936, 936, 948, 948, 1146, 1199, 1199, 1200, 1204, 1204, 1208, 1312, 3651, 3664, 3664, 3665, 3665, 3667, 3694, 3694], "highest_longitudinal_frequency_at_gamma_cm-1": 3707, "frequencies_at_zone_boundary_cm-1": {"X": [68, 68, 80, 80, 120, 120, 128, 128, 142, 142, 149, 149, 150, 150, 161, 161, 188, 188, 190, 190, 203, 203, 204, 204, 211, 211, 228, 228, 241, 241, 354, 354, 420, 420, 475, 475, 506, 506, 520, 520, 538, 538, 616, 616, 684, 684, 743, 743, 767, 767, 865, 865, 942, 942, 975, 975, 1166, 1166, 1202, 1202, 1211, 1211, 1261, 1261, 3655, 3655, 3664, 3664, 3676, 3676, 3695, 3695], "Z": [75, 93, 93, 112, 112, 113, 113, 134, 134, 140, 152, 159, 159, 161, 163, 163, 166, 166, 182, 192, 195, 196, 196, 201, 202, 202, 220, 231, 231, 237, 323, 376, 391, 439, 440, 502, 502, 516, 518, 518, 542, 558, 627, 627, 668, 691, 691, 740, 748, 792, 876, 893, 941, 941, 944, 944, 1136, 1197, 1197, 1200, 1200, 1204, 1204, 1322, 3652, 3663, 3663, 3664, 3664, 3664, 3700, 3702], "M": [85, 85, 91, 91, 112, 112, 119, 119, 146, 146, 152, 152, 161, 161, 163, 163, 174, 174, 199, 199, 202, 202, 203, 203, 213, 213, 223, 223, 237, 237, 359, 359, 417, 417, 474, 474, 512, 512, 522, 522, 556, 556, 571, 571, 708, 708, 743, 743, 767, 767, 864, 864, 901, 901, 1026, 1026, 1166, 1166, 1190, 1190, 1231, 1231, 1239, 1239, 3657, 3657, 3658, 3658, 3680, 3680, 3696, 3696], "A": [91, 91, 113, 113, 117, 117, 118, 118, 124, 124, 140, 140, 163, 163, 170, 170, 172, 172, 188, 188, 193, 193, 196, 196, 200, 200, 212, 212, 257, 257, 360, 360, 406, 406, 479, 479, 519, 519, 522, 522, 554, 554, 572, 572, 702, 702, 743, 743, 766, 766, 885, 885, 900, 900, 981, 981, 1158, 1158, 1186, 1186, 1230, 1230, 1250, 1250, 3657, 3657, 3658, 3658, 3672, 3672, 3701, 3701], "R": [100, 100, 102, 102, 119, 119, 123, 123, 131, 131, 136, 136, 156, 156, 162, 162, 183, 183, 186, 186, 196, 196, 197, 197, 212, 212, 216, 216, 230, 230, 354, 354, 409, 409, 480, 480, 510, 510, 527, 527, 537, 537, 615, 615, 677, 677, 744, 744, 766, 766, 885, 885, 938, 938, 943, 943, 1158, 1158, 1199, 1199, 1206, 1206, 1268, 1268, 3655, 3655, 3664, 3664, 3667, 3667, 3701, 3701]}, "dispersion_cm-1": {"(ζ, 0, 0)": {"ζ = 0": [0, 0, 0, 119, 119, 125, 127, 141, 145, 146, 146, 147, 151, 152, 157, 161, 184, 184, 187, 195, 195, 198, 205, 214, 217, 218, 224, 224, 243, 247, 332, 372, 410, 434, 439, 496, 496, 506, 517, 518, 528, 559, 628, 669, 676, 688, 688, 741, 746, 795, 860, 873, 936, 948, 948, 1005, 1146, 1199, 1200, 1203, 1204, 1204, 1208, 1312, 3651, 3664, 3665, 3665, 3667, 3682, 3694, 3694], "ζ = 1/4*": [36, 41, 61, 97, 118, 127, 127, 133, 140, 145, 148, 150, 150, 158, 161, 166, 173, 185, 191, 194, 199, 200, 201, 214, 214, 217, 221, 230, 240, 246, 338, 367, 413, 429, 450, 492, 499, 507, 518, 522, 525, 556, 623, 631, 678, 687, 729, 741, 745, 788, 861, 870, 937, 946, 956, 995, 1151, 1186, 1200, 1203, 1207, 1208, 1225, 1297, 3652, 3660, 3664, 3665, 3671, 3680, 3694, 3695], "ζ = 1/2": [68, 68, 80, 80, 120, 120, 128, 128, 142, 142, 149, 149, 150, 150, 161, 161, 188, 188, 190, 190, 203, 203, 204, 204, 211, 211, 228, 228, 241, 241, 354, 354, 420, 420, 475, 475, 506, 506, 520, 520, 538, 538, 616, 616, 684, 684, 743, 743, 767, 767, 865, 865, 942, 942, 975, 975, 1166, 1166, 1202, 1202, 1211, 1211, 1261, 1261, 3655, 3655, 3664, 3664, 3676, 3676, 3695, 3695]}, "(ζ, ζ, 0)": {"ζ = 0": [0, 0, 0, 119, 119, 125, 127, 141, 145, 146, 146, 147, 151, 152, 157, 161, 184, 184, 187, 195, 195, 198, 205, 214, 217, 218, 224, 224, 243, 247, 332, 372, 410, 434, 439, 496, 496, 506, 517, 518, 528, 559, 628, 669, 676, 688, 688, 741, 746, 795, 860, 873, 936, 948, 948, 1005, 1146, 1199, 1200, 1203, 1204, 1204, 1208, 1312, 3651, 3664, 3665, 3665, 3667, 3682, 3694, 3694], "ζ = 1/4*": [46, 57, 86, 103, 104, 114, 122, 134, 138, 145, 149, 156, 160, 161, 165, 165, 172, 176, 190, 191, 201, 203, 205, 213, 215, 217, 217, 226, 239, 243, 344, 365, 414, 426, 458, 486, 503, 509, 520, 524, 525, 557, 607, 610, 690, 697, 742, 742, 745, 783, 862, 868, 917, 927, 982, 1014, 1154, 1180, 1192, 1198, 1214, 1224, 1224, 1284, 3653, 3659, 3661, 3662, 3674, 3681, 3694, 3695], "ζ = 1/2": [85, 85, 91, 91, 112, 112, 119, 119, 146, 146, 152, 152, 161, 161, 163, 163, 174, 174, 199, 199, 202, 202, 203, 203, 213, 213, 223, 223, 237, 237, 359, 359, 417, 417, 474, 474, 512, 512, 522, 522, 556, 556, 571, 571, 708, 708, 743, 743, 767, 767, 864, 864, 901, 901, 1026, 1026, 1166, 1166, 1190, 1190, 1231, 1231, 1239, 1239, 3657, 3657, 3658, 3658, 3680, 3680, 3696, 3696]}, "(0, 0, ζ)": {"ζ = 0": [0, 0, 0, 119, 119, 125, 127, 141, 145, 146, 146, 147, 147, 152, 161, 176, 184, 184, 187, 187, 195, 195, 205, 205, 217, 218, 224, 224, 227, 283, 332, 372, 410, 434, 439, 496, 496, 506, 517, 517, 530, 559, 628, 628, 669, 688, 688, 741, 746, 795, 860, 887, 936, 936, 948, 948, 1146, 1199, 1199, 1200, 1204, 1204, 1208, 1348, 3651, 3664, 3664, 3665, 3665, 3667, 3694, 3707], "ζ = 1/4*": [57, 57, 93, 94, 122, 122, 130, 130, 140, 140, 144, 150, 150, 159, 166, 166, 169, 176, 180, 180, 197, 197, 208, 211, 211, 216, 219, 224, 224, 263, 328, 374, 400, 438, 439, 499, 499, 511, 517, 517, 536, 558, 629, 629, 668, 689, 689, 741, 747, 794, 869, 890, 937, 937, 946, 946, 1141, 1198, 1198, 1202, 1202, 1202, 1207, 1335, 3651, 3663, 3663, 3665, 3665, 3666, 3697, 3706], "ζ = 1/2": [75, 93, 93, 112, 112, 113, 113, 134, 134, 140, 152, 159, 159, 161, 163, 163, 166, 166, 182, 192, 195, 196, 196, 201, 202, 202, 220, 231, 231, 237, 323, 376, 391, 439, 440, 502, 502, 516, 518, 518, 542, 558, 627, 627, 668, 691, 691, 740, 748, 792, 876, 893, 941, 941, 944, 944, 1136, 1197, 1197, 1200, 1200, 1204, 1204, 1322, 3652, 3663, 3663, 3664, 3664, 3664, 3700, 3702]}}, "density_of_states": {"bin_width_cm-1": 200, "percent_of_modes": [31, 14, 14, 10, 8, 5, 6, 0, 0, 0, 0, 0, 0, 0, 0, 0, 0, 0, 11]}, "mean_frequency_cm-1": 844, "mean_frequency_by_element_cm-1": {"Na": 177, "H": 1721, "B": 850, "O": 471, "Cl": 150}, "debye_temperature_of_the_mean_frequency_K": 1618, "widest_gap_cm-1": 2303, "branch_groups": [{"branches": 30, "range_cm-1": [0, 283], "kinetic_energy_percent": {"Na": 40, "O": 35, "Cl": 20}}, {"branches": 2, "range_cm-1": [323, 376], "kinetic_energy_percent": {"O": 78, "H": 19}}, {"branches": 10, "range_cm-1": [391, 559], "kinetic_energy_percent": {"O": 66, "H": 29}}, {"branches": 8, "range_cm-1": [571, 795], "kinetic_energy_percent": {"H": 67, "O": 32}}, {"branches": 2, "range_cm-1": [860, 893], "kinetic_energy_percent": {"B": 54, "H": 28, "O": 18}}, {"branches": 4, "range_cm-1": [900, 1026], "kinetic_energy_percent": {"B": 50, "O": 30, "H": 21}}, {"branches": 8, "range_cm-1": [1136, 1348], "kinetic_energy_percent": {"H": 72, "B": 19}}, {"branches": 6, "range_cm-1": [3651, 3682], "kinetic_energy_percent": {"H": 94}}, {"branches": 2, "range_cm-1": [3694, 3707], "kinetic_energy_percent": {"H": 94}}], "zero_point_energy_meV_per_atom": 156.9, "vibrational_free_energy_meV_per_atom": {"50 K": 157, "100 K": 155, "200 K": 148, "298 K": 134, "600 K": 64, "1000 K": -73}, "vibrational_entropy_J_per_K_mol_atoms": {"50 K": 1.0, "100 K": 4.3, "200 K": 10.7, "298 K": 15.9, "600 K": 27.7, "1000 K": 38.1}, "isochoric_heat_capacity_J_per_K_mol_atoms": {"50 K": 2.6, "100 K": 6.9, "200 K": 11.6, "298 K": 14.5, "600 K": 19.1, "1000 K": 21.2}, "isochoric_specific_heat_at_298_K_J_per_g_K": 1.09, "mean_on_site_force_constant_N_per_m": {"Na": 47, "H": 284, "B": 539, "O": 470, "Cl": 53}, "rms_displacement_along_one_axis_at_298_K_Å": {"Na": 0.126, "H": 0.174, "B": 0.1, "O": 0.117, "Cl": 0.117}, "rms_displacement_along_one_axis_at_0_K_Å": {"Na": 0.068, "H": 0.139, "B": 0.058, "O": 0.066, "Cl": 0.06}, "rms_displacement_by_axis_at_298_K_Å": {"Na": {"c": 0.124, "perpendicular to c": 0.127}, "H": {"c": 0.165, "perpendicular to c": 0.178}, "B": {"c": 0.094, "perpendicular to c": 0.103}, "O": {"c": 0.109, "perpendicular to c": 0.121}, "Cl": {"c": 0.124, "perpendicular to c": 0.114}}}, "ground_state": {"method": "r²SCAN", "program": "dft", "energy_above_hull_meV_per_atom": 0, "magnetic_order": "none"}, "notes_on_the_results": {"notes": ["The zone's boundary is listed only where a wave doubles the cell. The softest mode there has 37% of its kinetic energy on O, 29% on Na and 26% on Cl, and moves the atoms mostly perpendicular to c."]}, "run_times": {"this_property": ["r²SCAN single point (24 atoms, 64 k-points): 10 s on 4 vCPUs (AMD EPYC).", "r²SCAN single point, 74 runs: from 6 s (24 atoms, 64 k-points) to 31 s (96 atoms, 16 k-points) on 16 vCPUs, summing to 19 min.", "r²SCAN DFPT permittivity and Born charges with their ground state (24 atoms, 48 k-points, further k-points of its own for the field's response): 14 s on 16 vCPUs (AMD EPYC).", "phonopy, phonon spectrum and thermal properties from given force constants (24 atoms): 4 s on 4 vCPUs (AMD EPYC).", "phonopy, phonon density of states from given force constants (24 atoms): 2 s on 4 vCPUs (AMD EPYC).", "phonopy, phonon dispersion from given force constants (24 atoms): 2 s on 4 vCPUs (AMD EPYC).", "Together these used 5.0 vCPU-hours."]}}